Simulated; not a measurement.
{"material": "amorphous Al₄₆Hf₃₂Si₂₂ oxide", "nominal_atomic_percent": {"Al": 16.61, "Hf": 11.55, "O": 63.9, "Si": 7.94}, "how_its_cells_were_made": "The learned potential PET-MAD-S 1.6 cooled 6 melts of about 99 atoms (starting temperature 4000 to 4400 K) at 88 to 97 K/ps, with its pressure corrected to DFT's, to 45% of their starting temperature, and then to 300 K in a few ps. VASP, in r²SCAN+rVV10 without spin, then relaxed each glass's atoms and volume at 0 K. Springs kept the hot anions from pairing. So fast a quench leaves more disorder than a real glass has, and the composition may really crystallise or unmix.", "cell": "Number 1 of 6. One cell's values scatter about the glass's.", "atoms_in_the_cell": {"Al": 16, "Hf": 11, "O": 62, "Si": 8}, "structure": {"method": "A learned potential's quench, last relaxed in r²SCAN+rVV10 by our DFT code.", "cubic_cell_side_angstrom": 10.519, "positions_angstrom": {"Al": [[6.23, 3.92, 8.28], [0.01, 6.29, 1.36], [4.4, 3.04, 10.51], [7.11, 9.17, 1.01], [4.9, 6.22, 7.43], [8.68, 4.24, 0.05], [7.32, 6.77, 9.33], [4.16, 0.88, 8.75], [2.14, 7.11, 6.47], [7.6, 1.92, 1.96], [6.65, 0.61, 8.07], [6.21, 8.76, 6.23], [4.46, 0.71, 5.82], [6.53, 7.54, 3.12], [1.46, 2.78, 8.66], [7.59, 2.22, 4.69]], "Hf": [[4.53, 8.45, 9.47], [2.09, 6.19, 9.57], [5.91, 5.04, 1.3], [3.96, 6.2, 4.05], [1.96, 8.62, 1.69], [9.69, 9.47, 2.84], [5.13, 0.34, 2.41], [2.26, 1.12, 0.71], [1.72, 9.84, 7.75], [9.55, 0.78, 0.08], [9.75, 1.24, 7.23]], "O": [[8.33, 3.17, 3.34], [8.9, 1.64, 5.63], [8.35, 0.81, 8.62], [1.5, 5.39, 1.0], [5.51, 4.17, 9.87], [2.54, 5.04, 3.31], [1.75, 7.64, 8.11], [6.04, 0.07, 6.38], [10.34, 9.86, 6.63], [3.16, 10.21, 1.9], [9.09, 0.72, 2.11], [5.67, 9.0, 2.18], [0.72, 10.21, 1.11], [3.85, 10.33, 4.42], [5.95, 7.81, 4.77], [7.85, 8.86, 6.82], [0.34, 7.42, 10.48], [6.57, 1.28, 3.55], [0.64, 1.85, 10.04], [7.51, 5.6, 0.15], [3.72, 6.51, 6.07], [3.53, 0.25, 7.21], [9.63, 5.24, 4.27], [6.78, 0.44, 1.08], [1.13, 9.83, 3.7], [5.63, 2.06, 8.33], [1.99, 4.46, 8.76], [9.94, 4.96, 9.55], [4.24, 2.36, 5.42], [5.18, 8.09, 7.52], [0.09, 9.71, 9.13], [3.99, 6.46, 8.96], [6.37, 3.26, 1.7], [1.13, 5.9, 5.83], [3.13, 2.23, 9.46], [5.09, 4.66, 4.45], [6.73, 3.16, 5.86], [8.83, 7.5, 8.89], [7.32, 5.71, 2.96], [2.89, 8.01, 3.52], [9.25, 5.37, 6.87], [9.74, 7.54, 5.49], [4.88, 4.38, 7.09], [9.45, 4.93, 1.69], [0.25, 7.65, 2.44], [2.96, 10.11, 9.52], [4.33, 1.57, 0.94], [1.92, 2.78, 1.81], [5.1, 6.55, 2.44], [5.51, 10.23, 9.11], [8.6, 2.54, 0.5], [8.81, 9.29, 0.24], [7.99, 3.74, 8.62], [2.21, 8.83, 5.91], [7.99, 8.3, 2.37], [3.83, 4.36, 1.09], [1.28, 1.27, 7.6], [8.81, 9.71, 4.53], [3.07, 7.73, 0.33], [6.34, 7.98, 10.28], [6.54, 5.87, 8.07], [10.39, 3.16, 7.73]], "Si": [[2.4, 4.31, 1.9], [10.08, 5.98, 5.62], [5.18, 3.62, 5.66], [9.15, 8.97, 5.92], [8.61, 4.76, 3.13], [2.51, 9.35, 4.38], [9.4, 4.39, 8.12], [9.78, 8.44, 9.72]]}}, "density": {"method": "The volume that VASP's r²SCAN+rVV10 gave after the learned potential's quench.", "known_error": "It was 4% from the measured density (root mean square) in 45 oxide glasses and dense films.", "g_per_cm3": 5.15}, "thermal_conductivity": {"method": "Calculated by the harmonic theory of Allen and Feldman, in r²SCAN+rVV10 without spin, by our plane-wave PAW DFT code. That relaxed the cell's atoms again at its volume, to 0.003 eV/Å, and found its force constants by perturbation theory, at 500 eV and Γ. They were interpolated to 4×4×4 wavevectors, with the long-ranged forces of the Born charges. A mode's diffusivity sums its couplings to the others by the heat flux, and we gave that sum's delta function a Gaussian's standard deviation of 1.4 meV, which is four spacings of the lower half of the modes. The modes have Bose–Einstein statistics, and the structure is frozen at every temperature. Anharmonicity, the long free paths of sound waves, any electrons' heat and a film's interfaces are left out.", "known_error": "It usually reads low, and it failed its check on films. For about 55 bulk oxide glasses at room temperature, it gave a median 0.8 of the measured value, and 0.65 to 1.1 for eight in ten. About a quarter of those were measured as diffusivities, which we multiplied by our own heat capacities. For 19 oxide and nitride films the median was 0.8 too, but that range was 0.5 to 1.6, and it predicted the changes between one laboratory's films no better than assuming none. In–Zn and In–Ga–Zn oxides read 0.45 to 0.75, and no oxide of Hf or Zr could be checked. Other temperatures are nearly unchecked, and the cold values can be much lower still, as Si₃N₄'s was at 100 K.", "at_300_k_w_per_m_k": 0.844, "along_x_y_and_z_at_300_k_w_per_m_k": [0.817, 0.891, 0.825], "by_temperature_w_per_m_k": {"100 K": 0.363, "150 K": 0.536, "200 K": 0.669, "250 K": 0.77, "300 K": 0.844, "400 K": 0.942, "500 K": 1.0, "600 K": 1.04}}, "dielectric_response": {"method": "Perturbation theory in r²SCAN+rVV10 by our DFT code, on a shifted 2×2×2 mesh, with the ions' part from the harmonic modes at Γ. One soft mode can dominate that part in a cell.", "known_error": "These weren't themselves checked against measurements. In 356 oxide cells both constants were a median 2% above those of a method in VASP, whose static constant erred by about 25% against measured oxides. That one was 1.6 to 1.8 times too high for five of nine films with much La or Zr, and only 0.4 to 0.6 of the four highest measured constants, those of Nb₂O₅, SrTa₂O₆, LaLuO₃ and a bismuth borate.", "electronic_dielectric_constant": 3.14, "static_dielectric_constant": 9.42, "mean_born_charges_e": {"Al": 2.91, "Hf": 4.48, "O": -1.98, "Si": 3.38}}, "run_times": ["r²SCAN+rVV10 relaxation, perturbation theory with a field and Allen–Feldman sums in our DFT code (97 atoms): 435 s on 16 vCPUs (AMD EPYC)."]}